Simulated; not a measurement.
{"formula": "Zr3VZn8", "space_group": "R3m", "property": "electric field gradients and quadrupole couplings", "method": {"name": "r²SCAN", "program": "dft", "known_error": "In our tests on 74 crystals, none a known magnet or with a U, 83 quadrupole couplings lay typically 10% from the measured ones, but small ones can be far off, and in four salts with nearly degenerate d orbitals Fe's Mössbauer splittings were mostly 1.6 to 3 times too large."}, "notes": ["The gradients are for atoms at rest. Vzz is the tensor's principal value of largest size. A coupling is the size of eQVzz/h, for the isotope's tabulated quadrupole moment Q (Stone, IAEA, INDC(NDS)-0833, 2021). A site's number counts its element's sites in the structure's order.", "The gradients are those of the magnetic state, whose order, uneven filling of the orbitals or slight distortion can give a site a gradient or an asymmetry that the structure's symmetry forbids. Where it makes a site's atoms differ, the largest is given. An NQR line leaves out the hyperfine field of that order, which would split it.", "The remaining notes are on the crystal's structure and ground state.", "r²SCAN can give a metal moments that are too large, or that the real one lacks, and can choose the wrong order."], "caution": "Some of these results are doubtful; see the notes after them.", "structure": {"cell": {"a": 5.123, "c": 25.245}, "sites": [["Zr", "3a", 0, 0, 0], ["Zr", "3a", 0, 0, 0.1274], ["Zr", "3a", 0, 0, 0.5059], ["V", "3a", 0, 0, 0.6286], ["Zn", "3a", 0, 0, 0.3152], ["Zn", "3a", 0, 0, 0.8151], ["Zn", "9b", 0.1671, 0.8329, 0.3978], ["Zn", "9b", 0.1669, 0.8331, 0.8988]], "relaxed_in": "r²SCAN", "starting_structure": "a calculated one, made by putting other elements into a structure from the Materials Project or the Crystallography Open Database and relaxing it with the learned potential PET-OMat"}, "values": {"sites": {"Zr1": {"Vzz_1e21_V_per_m2": -5.15, "asymmetry": 0.0, "isotope": "91Zr", "quadrupole_coupling_size_MHz": 21.9, "highest_NQR_line_MHz": 6.58}, "Zr2": {"Vzz_1e21_V_per_m2": -2.95, "asymmetry": 0.0, "isotope": "91Zr", "quadrupole_coupling_size_MHz": 12.5, "highest_NQR_line_MHz": 3.76}, "Zr3": {"Vzz_1e21_V_per_m2": 3.84, "asymmetry": 0.0, "isotope": "91Zr", "quadrupole_coupling_size_MHz": 16.3, "highest_NQR_line_MHz": 4.9}, "V": {"Vzz_1e21_V_per_m2": -0.29, "asymmetry": 0.0, "Vzz_axis": "along c (towards a neighbouring Zr)", "isotope": "51V", "quadrupole_coupling_size_MHz": 0.37, "highest_NQR_line_MHz": 0.079}, "Zn1": {"Vzz_1e21_V_per_m2": 2.65, "asymmetry": 0.0, "isotope": "67Zn", "quadrupole_coupling_size_MHz": 7.8, "highest_NQR_line_MHz": 2.34}, "Zn2": {"Vzz_1e21_V_per_m2": 4.13, "asymmetry": 0.0, "isotope": "67Zn", "quadrupole_coupling_size_MHz": 12.2, "highest_NQR_line_MHz": 3.65}, "Zn3": {"Vzz_1e21_V_per_m2": -2.7, "asymmetry": 0.98, "isotope": "67Zn", "quadrupole_coupling_size_MHz": 7.98, "highest_NQR_line_MHz": 2.12}, "Zn4": {"Vzz_1e21_V_per_m2": 2.84, "asymmetry": 0.67, "isotope": "67Zn", "quadrupole_coupling_size_MHz": 8.37, "highest_NQR_line_MHz": 2.34}}}, "ground_state": {"method": "r²SCAN", "program": "dft", "energy_above_hull_meV_per_atom": 3, "magnetic_order": "ferrimagnetic"}, "notes_on_the_results": {"notes": ["By Löwdin's projections, V's d orbitals hold 4.01 electrons, and dxy + dx²−y² − (dxz + dyz)/2 − dz² is −0.01, with z along the axis of Vzz. These counts move charge from anions to cations, so they compare only between sites with like neighbours, and to about 0.03 electron. A positive imbalance makes Vzz more positive, but uneven p orbitals, which aren't counted, often outweigh it.", "At Zr1, Zr2, Zr3, Zn1, Zn2, Zn3 and Zn4, a coarser mesh of k-points may change the gradient by up to a quarter, or by 0.04 × 10²¹ V/m² where it is small.", "Where the asymmetry is near 1, Vzz's sign and axis say little."]}, "run_times": {"this_property": ["r²SCAN single point with electric field gradients, 2 runs (12 atoms, spin-polarised): 35 s (500 k-points) and 96 s (1,323 k-points) on 16 vCPUs (AMD EPYC).", "r²SCAN single point (12 atoms, 500 k-points, spin-polarised): 35 s on 16 vCPUs (AMD EPYC).", "Together these used 44 vCPU-minutes."]}}